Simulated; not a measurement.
{"film": "Cu", "face": "Cu(111)", "precursor": "Cu(dmap)2", "co_reactants": ["H2"], "abbreviations": {"Hdmap": "1-dimethylamino-2-propanol, C5H13NO", "dmap": "1-dimethylamino-2-propoxide, C5H12NO"}, "about": "A calculated cycle of thermal atomic layer deposition (ALD), in growth on one face of the film itself, so it says nothing of nucleation on another material. Its values are calculated, and use a measurement only where they say so. The precursor and the process may never have been tried, and volatility wasn't calculated. * marks an adsorbed species, (g) a gas and (s) a solid. Formulas show which atoms are joined, and no multiple bonds.", "caveat": "In rev-vdW-DF2's tests of this slab with Cl, CO and an adatom, a finer k-mesh than the energies' moved an energy of adsorption by up to 0.02 eV (1.4%), a wider cell (where the site was the same) by 0.03 eV (2.2%), and more held layers by 0.04 eV (3.0%), where the percentages are of those energies' mean size.", "series": ["Thermal ALD on Cu(111) with H2, in which the metal's precursor changes", "Thermal ALD on Cu(111) from Cu(dmap)2, in which the co-reactant changes", "Thermal ALD from Cu(dmap)2 and H2, in which the film or its face changes"], "conditions": "Cu(dmap)2 at 10 Pa for 2 s, then H2 at 100 Pa for 10 s, each followed by 5 s in vacuum.", "method": {"slab": "The slab was cut from the crystal at rev-vdW-DF2's lattice (a = 3.608 Å), and is 6.2 Å thick, with its lowest 50% of atoms held.", "dft": "Plane-wave PAW DFT in our DFT code. Each adsorbed fragment and each step was calculated alone on a slab about 11 to 14 Å wide. Learned potentials proposed poses and paths, and rev-vdW-DF2 gave the structures and the adsorbates' harmonic vibrations. r²SCAN+rVV10, optB88-vdW and RPBE are single points on those. optB88-vdW is close kin to rev-vdW-DF2, so their agreement shows little. RPBE has no dispersion, and can leave a molecule unbound on those structures, which acts as a false barrier to its landing, so its kinetics means little for bulky precursors.", "network": "The steps were listed by rule: the loss of each ligand, the scissions of small fragments, chosen transfers of H and of ligands, and the ways to volatile products. A step outside that list may be faster. A metal complex or silane that any of our cycles doses is taken only in the pose in which it lands, even where a step makes it on the face. Some have a form that is lower by 0.2 to about 2 eV, so such a step can be far too slow. A larger ligand breaks down only by the one or two routes that a rough search with the learned potential PET-MAD found easiest, and takes H in one order. That choice matters: for one Ru precursor, adding other cycles' carbon fragments cut the growth 7 to 600 times, and the precursor's own deposition thousands of times.", "rates": "Harmonic transition-state theory, on the adsorbates' own modes less a saddle's lowest, with those under 50 cm⁻¹ raised to that, and ideal gases with their full entropy. There's no tunnelling, and equivalent paths count once. Diffusion and a molecule's landing in its adsorbed state are assumed to have no barrier. An atom joins or leaves a solid, with no barrier, as a bare adatom. On a flat face a lone one usually lies well above the solid, so the last ligand may leave more easily at a real step or island. A metal atom can also do so with one of the face's O, as at a kink, and in a further run with one halogen. Either can give etching, which may or may not be real. Where DFT's layers of a compound film's own elements, or of Al or Zn, gather into islands, atoms also pass straight between those and the solids, which can speed etching as well as growth, though a step's values are a lone adatom's. Other atoms first have to leave theirs.", "simulation": "Our own mean-field rate equations, with 15 sites a nm² and nothing fitted to measurements, ran from the clean face for up to 100 cycles. Residues can go on building up for thousands, so even a growth that isn't marked as still changing may later fall, or stop. By-products never return, one with a metal, Si or B but no C or H leaves no faster than its vapour pressure in that functional allows (where it isn't also a reactant, and the calculated solids and 100 Pa of O2 can make it up; RPBE's is often many powers of ten above the others', and can give false etching), and the face keeps its structure. In a cycle, residues stay on top and block the face, and a solid that their chemical potentials favour is only noted. The precursor was also run by itself, on the steps that all its cycles on this face share, and once more with its metal's carbides, nitrides, oxides and phosphides free to grow and one atomic layer of the film within reach. Any carbon of its own can also become graphite, with no barrier, in a third such run, and in no other. In those three its own O, and its N except on a nitride, are crowded as its other fragments are. No other solid has a surface of its own, so the model can miss the growth of an oxide that ends a real window. The cycles ended sooner only where they repeated exactly, or were very slow to integrate. Any others are marked as still changing if their deposit varied by over 5% plus 0.005 atoms a nm² in the last 30, unless they swing. A swing's mean can depend on the time steps. Bare foreign adatoms that are under 1e-20 a site name no solid, unless the face also holds islands of them, or bare carbon chains.", "crowding": "A fragment's binding weakens as in DFT's layers of it, or of one with the same two or more atoms other than H, and steeply beyond the densest, which a small cell can make too sharp for a large ligand. Any other, and NH3, is raised by the layer's spreading pressure times its van der Waals footprint, and if it's volatile by at most its binding. Any attraction in DFT's layers is left out, unless single atoms gather into islands. A gas with a calculated vapour pressure counts as volatile above 1e-4 Pa, a sharp switch that can itself start or stop the growth. Only this cycle's own layers lend their curves, so another cycle on this face may crowd the same fragment differently. A molecule that may lie on top of the layer takes almost no room, so one that evaporates slowly can pile up past a layer. A metal complex's saddle is raised as its reactants are, and any other by the mean of its two sides. There are no hydrogen bonds between unlike species, so NH3 and H2O are hindered too much. In 5678 of our rev-vdW-DF2 calculations of a fragment or a saddle in a layer of another, made after this rule was chosen, the mean rise was 0.52 eV, and 0.80 eV by this rule, whose mean error was 0.50 eV (77% of the rises' mean size). 40% of those layers were of O, CO, Cl or F, and 75% on pure metals. A full layer can jam, since a step's products need their whole size in it, which can give a false lack of growth. Growth can be very sensitive to those sizes: making one residue 7% smaller cut one cycle's a hundredfold, and giving fragments that differ only in H their own sizes, in place of one, moved some onsets by over 200 K, in several functionals alike. The model also assumes that H crowds only H, that bare metal atoms crowd only each other, that a co-reactant's own O, N, halogen, Si, B, Al or Zn species crowd only each other (but for O beside a halide or oxide precursor), and that all the rest crowd each other. In DFT's layers those groups do crowd each other. The assumption stands in for a real layer's defects and for reactions on top of it, so the groups' amounts can add up to more than a real face holds. One further run has a single group. Where a layer was calculated in two cells, and its lone fragment binds more strongly in the wider one than in the narrower, that gain is left out, as is any smaller repulsion."}, "checks_against_measurements": ["This model missed our pass mark against published processes (70% of each outcome right, and temperatures within 50 K, better than guessing their median and 75% in order). So did an earlier version, whose cases guided its changes. It ran at its own doses, on flat faces, and is fitted to no case, but wasn't built blind to any. Growth counted, self-limited or not, at any temperature that the paper tried, unless one foreign solid stayed favoured. The figures are rev-vdW-DF2's. Its new cases are too few for a pass. Of 6 processes that grew the metal, it grew it in 3, but all of those are just old cases with one more dose. In 6 that grew an oxide or a nitride, it grew no metal, but nothing else either. For 7 precursors, its temperatures of decomposition were a mean 219 K from the published ones (42% of the absolute temperature; +162 K with its sign), or 120 K (23%; +40 K) if their carbon can become graphite, against 85 K for guessing their median. Many of the published ones are only upper bounds, and one is disputed. On the old cases, which are no test of the changes, it grew the metal in 19 of the 24 that did (RPBE in 4, and rev-vdW-DF2 in 2 if every adsorbate crowds every other), and wrongly in 3 of the 11 that didn't. It was off by 78 K (16%; +58 K) in 18 lowest reported temperatures of growth, against 47 K for guessing, and by 267 K (50%; +255 K) in 8 of decomposition, or 126 K (24%; +37 K) with graphite, against 86 K. Temperatures outside 50 to 650 °C count as those ends, and without graphite 9 of the 15 precursors didn't decompose below 650 °C. Most of the processes that grew the metal burn the ligands of Ru, Rh or Ir, and none confirms the model's growth from a chloride, or of a silicide or an aluminide.", "The model also missed our pass mark on published processes for Co, Cu, Ni, Pt, W and four nitrides, with no silicide or aluminide among them. They were listed beforehand, but the model was then changed after runs on closely related cycles, and a few weren't calculated. In rev-vdW-DF2 it grew the metal in 13 of 15 that did (7 if every adsorbate crowds every other, and 4 in RPBE), though two of those were only a Cu precursor's own decomposition. The count stayed at 13 until more of nitrogen's steps were added, which made it 14, but that came after these results had been seen, so the gain is no test. It grew the metal in just 2 of 12 more that had been set aside as poorer tests. It grew a conducting nitride in 2 of 10 that did, and only from 450 °C. Of 28 that gave an oxide, another nitride or nothing, it wrongly grew the conductor in 11 (4 with that crowding), and nothing in 14. With O₂ or O₃ as the only co-reactant, all 12 processes of Co, Cu, Ni and W really gave oxides, but it gave the metal in 7. It was off by a mean 122 K (23% of the absolute temperature; +89 K with its sign) in 11 lowest reported temperatures of growth, most of all on the nitrides, against 79 K for guessing their median. In 11 temperatures of decomposition, many only bounds and none on Cu or Ni, it was off by 264 K (51%; +264 K), or 135 K (26%; +84 K) with graphite, against 66 K. Those figures count as 650 °C the 2 that didn't grow below that, and the 7 that didn't decompose (1 with graphite).", "Against the tabulated enthalpies of 26 whole reactions of 12 precursors (halides, carbonyls and RuO₄), for each molecule of precursor, the mean absolute error was 1.57 eV (47% of the mean size) in rev-vdW-DF2, 1.59 (47%) in r²SCAN+rVV10, 1.94 (57%) in optB88-vdW and 1.76 (52%) in RPBE. Every one was too far uphill in every method, so the methods' spread doesn't show this error. VASP repeated three of them in all but RPBE, and was a further 0.05 to 0.36 eV uphill (2% to 13% of the error). In rev-vdW-DF2, 93 differences between them of over 0.3 eV (5.1 on average) were 15% off, and 95% had the right sign. So rev-vdW-DF2 missed our pass mark (0.5 eV and 15%). For 3 that burn two precursors' ligands, the mean absolute error was 5.53 eV (8.9% of the mean size) in rev-vdW-DF2, 4.46 (7.1%) in r²SCAN+rVV10, 5.67 (9.1%) in optB88-vdW and 4.88 (7.8%) in RPBE. So rev-vdW-DF2 missed our pass mark (the same).", "Against 15 barriers of small molecules on Ru, Rh, Ir and NiAl, derived from measurements (three are those of functionals that match molecular beams, one of them RPBE), the mean absolute error was 0.41 eV (46% of the mean size) in rev-vdW-DF2, 0.50 (55%) in r²SCAN+rVV10, 0.35 (39%) in optB88-vdW and 0.16 (18%) in RPBE. On average rev-vdW-DF2 put the 7 from the gas 0.56 eV (77%) too low, the 5 splittings on the surface 0.29 eV (31%) too low and the 3 recombinations 0.28 eV (22%) too high. In rev-vdW-DF2, 29 differences between them of over 0.2 eV (0.87 on average) were 58% off, and 86% had the right sign. So rev-vdW-DF2 missed our pass mark (0.2 eV and 25%, with differences under 50% off and 85% right in sign). RPBE met it. Trends between faces are barely tested. No measured case had a halogen, a precursor or a large ligand, or was on Mo or a silicide.", "Against 9 binding energies of H, O and small molecules on Ru, Rh and Ir, derived from measurements, the mean absolute error was 0.33 eV (29% of the mean size) in rev-vdW-DF2, 0.49 (43%) in r²SCAN+rVV10, 0.33 (29%) in optB88-vdW and 0.29 (25%) in RPBE. In rev-vdW-DF2, all of them were too strong. RPBE's error is mostly that of NH₃ and two alkanes, which it binds too weakly or not at all. In rev-vdW-DF2, 7 differences between them of over 0.2 eV (0.61 on average) were 25% off, and 100% had the right sign. So rev-vdW-DF2 missed our pass mark (0.2 eV and 25%, with differences under 50% off and 85% right in sign). Trends between faces are barely tested. No measured case had a halogen, a precursor or a large ligand, or was on Mo or a compound."], "this_network": {"fragments": 86, "steps": {"with a saddle": 135, "with no saddle on their lowest proposed path": 1, "with an estimated top": 1}, "layers": 17}, "how_steps_are_given": "Each functional's list is the reaction energy and the barrier (electronic, in eV), and log10 of the rate constant per second at 200, 300 and 400 °C. All are for the bare face, and count from reactants that lie apart, so crowding changes them. A rate is the constant times each reactant's coverage, and a landing's is for one site at its dose's pressure. The bonds and the prefactor are rev-vdW-DF2's, and the prefactor goes with the electronic barrier at 300 °C. The lists of fastest steps rank only scissions, chosen transfers and desorption, and not additions or most other reverse steps, which may be faster.", "cycle": {"simulation": "rev-vdW-DF2's at 50 °C", "outcome": "unlimited growth", "its last cycle's balance for each Cu atom, to two figures, without traces but with side reactions, which an endless supply of gas can make huge": "Cu(dmap)2(g) → Cu(s) + 0.32 Hdmap(g) + 1.7 CH3N(CH3)CH2C(CH3)O(g) + 0.68 H2(g)", "route": "One closed route along that cycle's net flows, for one unit of Cu. Others run beside it, so its net reaction needn't be the balance. On balance this route takes up no H2.", "net": {"reaction": "Cu(dmap)2(g) → Cu(s) + 2 CH3N(CH3)CH2C(CH3)O(g) + H2(g)", "electronic energy, and free energy at 200, 300 and 400 °C with each gas at 1 bar, in eV": {"rev-vdW-DF2": [0.31, -1.78, -2.15, -2.52], "r²SCAN+rVV10": [0.69, -1.4, -1.77, -2.14], "optB88-vdW": [0.39, -1.7, -2.07, -2.44], "RPBE": [-0.35, -2.44, -2.81, -3.18]}, "agreement": "The functionals agree on the sign at 300 °C, where they differ by up to 1.04 eV, or 47% of its mean size.", "by_other_methods": {"about": "Enthalpy at 298 K, partly from measurement. The gases and the solid's free atoms are in each method, in Gaussians, with rev-vdW-DF2's vibrations. The atoms condense by their elements' measured enthalpies of sublimation (CRC Handbook, 2000), and a compound forms from its elements in rev-vdW-DF2. It has no spin–orbit coupling, whose lowering of a heavy atom would put deposition further downhill. No rate or simulation uses it. Against the tabulated enthalpies of 12 reductions of gaseous halides and oxides by H₂, the mean absolute error was 0.46 eV (20% of the mean size) in ωB97M-V, 0.55 (23%) in ωB97M(2) and 0.35 (15%) in CCSD(T). So ωB97M-V missed our pass mark (0.5 eV and 15%). On the 26 reactions by which the slabs' methods were checked, the mean absolute error was 0.72 eV (21% of the mean size) in ωB97M-V, 0.85 (25%) in ωB97M(2) and 0.32 (9.4%) in CCSD(T). On the 3 that burn ligands, the mean absolute error was 1.68 eV (2.7% of the mean size) in ωB97M-V, 1.68 (2.7%) in ωB97M(2) and 0.32 (2.1%) in CCSD(T) (on the 1 that gave a value). No scored case had Rh or Ir.", "enthalpy_at_25_°C_eV": {"ωB97M-V": 0.3, "ωB97M(2)": 0.35}}}, "doses": [{"dose": "Cu(dmap)2", "sum": "Cu(dmap)2(g) → Cu(s) + 2 CH3N(CH3)CH2C(CH3)O(g) + H2(g)", "steps": [{"step": "Cu(dmap)2(g) → Cu(dmap)2*", "rev-vdW-DF2": [-2.25, 0.0, 3.7, 3.7, 3.6], "r²SCAN+rVV10": [-2.65, 0.0, 3.7, 3.7, 3.6], "optB88-vdW": [-2.51, 0.0, 3.7, 3.7, 3.6], "RPBE": [0.02, 0.02, -2.1, -1.9, -1.8]}, {"step": "Cu(dmap)2* → Cu(CH3N(CH3)CH2C(CH3)O)(dmap)* + H*", "times": "2", "rev-vdW-DF2": [0.14, 0.81, 6.4, 7.6, 8.5], "r²SCAN+rVV10": [0.08, 0.78, 6.6, 7.8, 8.7], "optB88-vdW": [0.21, 0.86, 5.8, 7.1, 8.1], "RPBE": [-0.06, 0.95, 4.8, 6.4, 7.4], "bonds_at_the_saddle": "C–H 1.72 Å", "log10_prefactor": 14.7}, {"step": "Cu(CH3N(CH3)CH2C(CH3)O)(dmap)* → Cu(dmap)* + CH3N(CH3)CH2C(CH3)O*", "times": "2", "note": "Its lowest proposed path had no saddle. Any further barrier is the height of a pose on that path over the lowest one.", "rev-vdW-DF2": [0.1, 0.14, 11.6, 11.9, 12.1], "r²SCAN+rVV10": [0.0, 0.1, 12.1, 12.5, 12.7], "optB88-vdW": [0.13, 0.13, 11.3, 11.6, 11.9], "RPBE": [0.32, 0.37, 9.3, 10.0, 10.5], "log10_prefactor": 13.2}, {"step": "Cu(dmap)* → Cu* + dmap*", "rev-vdW-DF2": [0.28, 0.6, 7.0, 8.0, 8.8], "r²SCAN+rVV10": [0.29, 0.63, 6.6, 7.7, 8.5], "optB88-vdW": [0.26, 0.57, 7.2, 8.2, 8.9], "RPBE": [0.52, 0.63, 6.7, 7.8, 8.5], "bonds_at_the_saddle": "Cu–N 3.01 Å", "log10_prefactor": 13.3}, {"step": "Cu(dmap)* + dmap* → Cu(dmap)2*", "rev-vdW-DF2": [0.47, 0.73, 5.4, 6.7, 7.6], "r²SCAN+rVV10": [0.74, 0.88, 3.7, 5.3, 6.5], "optB88-vdW": [0.4, 0.66, 6.1, 7.3, 8.1], "RPBE": [0.17, 0.76, 5.1, 6.4, 7.4], "bonds_at_the_saddle": "Cu–O 2.57 Å", "log10_prefactor": 13.1}, {"step": "CH3N(CH3)CH2C(CH3)O* → CH3N(CH3)CH2C(CH3)O(g)", "times": "2", "rev-vdW-DF2": [0.86, 0.86, 9.5, 10.9, 11.9], "r²SCAN+rVV10": [1.2, 1.2, 5.9, 8.0, 9.4], "optB88-vdW": [1.0, 1.0, 8.0, 9.7, 10.9], "RPBE": [-0.52, 0.0, 13.0, 13.1, 13.1], "log10_prefactor": 18.5}, {"step": "2 H* → H2*", "rev-vdW-DF2": [0.37, 0.91, 4.5, 6.2, 7.4], "r²SCAN+rVV10": [0.67, 1.01, 3.6, 5.4, 6.7], "optB88-vdW": [0.27, 0.94, 4.3, 6.0, 7.2], "RPBE": [0.19, 0.94, 4.3, 6.0, 7.2], "bonds_at_the_saddle": "H–H 1.00 Å", "log10_prefactor": 14.2}, {"step": "H2* → H2(g)", "rev-vdW-DF2": [0.04, 0.04, 11.2, 11.1, 11.0], "r²SCAN+rVV10": [0.05, 0.05, 11.1, 11.1, 11.0], "optB88-vdW": [0.05, 0.05, 11.1, 11.0, 11.0], "RPBE": [-0.02, 0.0, 11.9, 11.6, 11.5], "log10_prefactor": 11.4}, {"step": "Cu* → Cu(s)", "reaction_energy_eV": {"rev-vdW-DF2": -0.81, "r²SCAN+rVV10": -0.97, "optB88-vdW": -0.76, "RPBE": -0.7}}]}]}, "competing_reactions": {"fastest_steps_of_each_reactant_and_ligand": {"Cu(dmap)2*": [{"step": "Cu(dmap)2* → Cu(dmap)* + dmap*", "rev-vdW-DF2": [-0.47, 0.26, 9.4, 9.9, 10.2], "r²SCAN+rVV10": [-0.74, 0.14, 10.6, 10.9, 11.1], "optB88-vdW": [-0.4, 0.27, 9.3, 9.8, 10.2], "RPBE": [-0.17, 0.59, 5.8, 6.9, 7.7], "bonds_at_the_saddle": "Cu–O 2.57 Å", "log10_prefactor": 12.1}, {"step": "Cu(dmap)2* → Cu(CH3N(CH3)CH2C(CH3)O)(dmap)* + H*", "values": "as above"}, {"step": "Cu(dmap)2* + H* → Cu(dmap)* + Hdmap*", "note": "Its top is the highest of several saddles.", "rev-vdW-DF2": [-0.18, 0.75, 6.0, 7.3, 8.2], "r²SCAN+rVV10": [-0.1, 0.9, 4.3, 5.9, 7.1], "optB88-vdW": [-0.13, 0.77, 5.6, 7.0, 8.0], "RPBE": [-0.28, 0.86, 4.8, 6.3, 7.4], "bonds_at_the_saddle": "Cu–O 1.95 Å, O–H 1.49 Å", "log10_prefactor": 13.8}, {"step": "Cu(dmap)2* → Cu(dmap)2(g)", "rev-vdW-DF2": [2.25, 2.25, -5.4, -1.3, 1.5], "r²SCAN+rVV10": [2.65, 2.65, -9.7, -4.8, -1.5], "optB88-vdW": [2.51, 2.51, -8.2, -3.6, -0.4], "RPBE": [-0.02, 0.0, 13.0, 13.1, 13.1], "log10_prefactor": 18.4}], "H2*": [{"step": "H2* → H2(g)", "values": "as above"}, {"step": "H2* → 2 H*", "rev-vdW-DF2": [-0.37, 0.55, 4.8, 5.6, 6.2], "r²SCAN+rVV10": [-0.67, 0.33, 7.1, 7.5, 7.7], "optB88-vdW": [-0.27, 0.67, 3.5, 4.6, 5.3], "RPBE": [-0.19, 0.75, 2.7, 3.9, 4.7], "bonds_at_the_saddle": "H–H 1.00 Å", "log10_prefactor": 10.4}], "dmap*": [{"step": "dmap* → CH3N(CH3)CH2C(CH3)O* + H*", "rev-vdW-DF2": [0.72, 1.18, 2.8, 4.7, 6.1], "r²SCAN+rVV10": [0.82, 1.28, 1.8, 3.8, 5.3], "optB88-vdW": [0.74, 1.22, 2.4, 4.4, 5.8], "RPBE": [0.42, 1.1, 3.7, 5.4, 6.7], "bonds_at_the_saddle": "C–H 1.68 Å", "log10_prefactor": 15.1}]}, "the_precursor_alone": {"about": "One dose and purge of the precursor on the clean face at 400 °C, in rev-vdW-DF2's simulation.", "gases_given_off_less_taken_up_per_nm2": {"CH3N(CH3)CH2C(CH3)O(g)": 250000, "Cu(dmap)2(g)": -120000, "H2(g)": 120000, "Hdmap(g)": 360}, "left_on_each_nm2": {}, "one_of_its_routes": "Cu(dmap)2(g) → Cu(s) + 2 CH3N(CH3)CH2C(CH3)O(g) + H2(g)", "steps": [{"step": "Cu(dmap)2(g) → Cu(dmap)2*", "values": "as above"}, {"step": "Cu(dmap)2* → Cu(dmap)* + dmap*", "values": "as above"}, {"step": "Cu(dmap)* → Cu* + dmap*", "values": "as above"}, {"step": "dmap* → CH3N(CH3)CH2C(CH3)O* + H*", "times": "2", "values": "as above"}, {"step": "CH3N(CH3)CH2C(CH3)O* → CH3N(CH3)CH2C(CH3)O(g)", "times": "2", "values": "as above"}, {"step": "2 H* → H2*", "values": "as above"}, {"step": "H2* → H2(g)", "values": "as above"}, {"step": "Cu* → Cu(s)", "values": "as above"}]}, "by_thermodynamics": {"about": "Each reactant's most favourable overall reaction by itself or with the film, whatever its rate, among the calculated solids and this network's gases, by rev-vdW-DF2's free energy at 300 °C.", "Cu(dmap)2": {"reaction": "Cu(dmap)2(g) → Cu(s) + 3 C(s) + CO2(g) + N2(g) + 6 CH4(g)", "electronic energy, and free energy at 200, 300 and 400 °C with each gas at 1 bar, in eV": {"rev-vdW-DF2": [-3.91, -9.41, -10.43, -11.43], "r²SCAN+rVV10": [-3.74, -9.24, -10.25, -11.26], "optB88-vdW": [-3.98, -9.49, -10.5, -11.51], "RPBE": [-5.63, -11.13, -12.14, -13.15]}, "agreement": "The functionals agree on the sign at 300 °C, where they differ by up to 1.89 eV, or 17% of its mean size."}, "H2": "none"}, "decomposition_in_the_gas": {"method": "Single points in Gaussian bases in our DFT code, on PBE0-D3(BJ) structures, for the single steps that a search with the learned potential OrbMol-v2 found likeliest. Saddles have transition-state theory's rates, and bonds that break without one a ceiling, from rejoining at every collision. The rates are for 10 Pa of the vapour in 100 Pa of N2, and are forward ones alone, so less is lost where the products rejoin. Surfaces, chains and routes of several steps aren't counted, and can be far faster. Against 5 measured rates of silanes' and aluminium alkyls' eliminations at high pressure, the rates were off by a mean factor of 18.1 in ωB97M-V, 19.8 in PBE0-D3(BJ) and 86.0 in r²SCAN-D4. As free-energy barriers, in ωB97M-V, 8 differences between them of over 0.2 eV (0.68 on average) were 29% off, and 100% had the right sign. So ωB97M-V missed our pass mark (tenfold, with differences under 50% off and 85% right in sign). No transition metal's rate was checked, nor the slowing at low pressure. These rates aren't in the simulation.", "Cu(dmap)2": {"fastest_at_400_°C": "Cu(dmap)2 → CuH(dmap) + CH3N(CH3)CH2C(CH3)O", "log10 of the calculated channels' forward rate per second at 200, 300 and 400 °C": {"ωB97M-V": [-3.4, -0.4, 1.7], "PBE0-D3(BJ)": [-2.5, 0.4, 2.4], "r²SCAN-D4": [-1.3, 1.3, 3.2], "ωB97M(2)": [-3.2, -0.2, 1.9]}}, "H2": {"fastest_at_400_°C": "H2 → 2 H", "log10 of a ceiling on the calculated channels' forward rate per second at 200, 300 and 400 °C": {"ωB97M-V": [-39.8, -31.6, -25.8], "PBE0-D3(BJ)": [-38.0, -30.1, -24.5], "r²SCAN-D4": [-39.4, -31.3, -25.6], "ωB97M(2)": [-39.8, -31.6, -25.8], "CCSD(T)": [-40.2, -31.9, -26.1]}}}}, "simulated_growth": {"about": "Simulated every 25 °C. Growth is the metal's atoms a nm² in the last cycle, and counts from 0.15. It's unlimited, as in chemical vapour deposition, if it's over 30 or if a dose of the precursor by itself still deposits over a quarter as much after 200 to 1,900 s of it, on the shared steps, which lack any traps or routes that this cycle's add. That deposit may then still be changing, by tenfold or more. What one reactant deposits otherwise is named at about that share, and etching is a net loss of the metal. Such rates assume an endless supply of gas. Self-limited growth needn't be saturated, since the cycle may clear the residues that stop a reactant by itself. A window is where growth is self-limited, the metal's share of the deposit is within 9 at.% of the film's, the precursor doesn't go on depositing with its residues, and no foreign solid is named. One is named only if it's favoured at the end of every dose (in unlimited growth, of the precursor's), among the elements and the incomplete set of compounds, nearly all binary, that were calculated. The face also has to hold over one atom a nm² of each of its foreign elements, even if only in whole ligands, so a solid may be favoured within a window too. Of several, the one that gains most for each of its atoms is named, though another may be more stable. All four functionals put every checked deposition from a halide, a carbonyl or RuO4 too far uphill, by about half of its enthalpy's mean size, so a lack of growth, or etching, may be false even where they agree.", "doubt": "Published ALD with this precursor runs at 80 to 175 °C, so any deposition by itself there, and the unlimited growth that follows from it, are probably false. As the precursor lands, a ligand already lets go of much of its hold on the metal, so its binding includes that, and its first barriers aren't those of the whole molecule. Whether a search finds such a form is partly chance, and can make similar precursors' binding differ by over 2 eV. The precursor's carbon has no sink in the model's main runs, so any that stays shuts the face, and limits the growth by assumption. A lack of deposition by the precursor alone, or a window's upper end, is therefore no sign that it's stable. In the other limit, if its carbon can also become graphite with no barrier, which may be too easy, the precursor alone first goes on depositing at 50 °C in rev-vdW-DF2. Only bare C atoms and chains become graphite, so any other fragments can jam the face, and delay that by over 100 K.", "rev-vdW-DF2": {"outcomes": {"50 to 650 °C": "unlimited growth"}, "°C": [100, 150, 200, 250, 300, 350, 400], "Cu in a cycle": [1000, 2500, 14000, 65000, 130000, 130000, 120000], "Cu from the precursor alone, with no sink for its carbon": [1000, 2500, 14000, 65000, 130000, 130000, 120000], "Cu from the precursor alone, if its residues can form solids, and its carbon graphite, with no barrier": [1000, 2500, 14000, 65000, 130000, 130000, 120000], "C left in broken ligands by its first dose": [0, 0, 0, 0, 0, 0, 0]}, "r²SCAN+rVV10": {"outcomes": {"50 to 350 °C": "unlimited growth", "375 to 625 °C": "unlimited growth, with solid C favoured", "650 °C": "unlimited growth"}, "°C": [100, 150, 200, 250, 300, 350, 400], "Cu in a cycle": [330, 760, 5500, 22000, 82000, 130000, 120000], "Cu from the precursor alone, with no sink for its carbon": [330, 760, 5400, 22000, 82000, 130000, 120000], "Cu from the precursor alone, if its residues can form solids, and its carbon graphite, with no barrier": [330, 760, 5400, 22000, 82000, 130000, 120000], "C left in broken ligands by its first dose": [0, 0.13, 0.042, 0.024, 0.014, 0.0089, 0.43]}, "optB88-vdW": {"outcomes": {"50 to 650 °C": "unlimited growth"}, "°C": [100, 150, 200, 250, 300, 350, 400], "Cu in a cycle": [88, 910, 8300, 38000, 120000, 130000, 120000], "Cu from the precursor alone, with no sink for its carbon": [88, 910, 8300, 38000, 120000, 130000, 120000], "Cu from the precursor alone, if its residues can form solids, and its carbon graphite, with no barrier": [88, 910, 8300, 38000, 120000, 130000, 120000], "C left in broken ligands by its first dose": [0, 0, 0, 0, 0, 0, 0]}, "RPBE": {"outcomes": {"50 to 650 °C": "no growth of Cu"}, "°C": [100, 150, 200, 250, 300, 350, 400], "Cu in a cycle": [0, 0, 0, 0, 0, 0, 0], "Cu from the precursor alone, with no sink for its carbon": [0, 0, 0, 0, 0, 0, 0], "Cu from the precursor alone, if its residues can form solids, and its carbon graphite, with no barrier": [0, 0, 0, 0, 0, 0, 0], "C left in broken ligands by its first dose": [0, 0, 0, 0, 0, 0, 0], "at_400_°C_where_the_cycles_give_no_growth": {"left_on_each_nm2": {}, "most_limiting_step": "Cu(dmap)2* → Cu(dmap)* + dmap*, in the dose and purge of Cu(dmap)2. Its barrier on the bare face is 0.59 eV. Made ten times faster both ways, it raises the growth a few cycles later from 2.9e-06 to 2.1e-05, the most of 9 tried that pile up no residue. Over the last 20 of 200 more cycles the mean growth is 2.1e-05 with that haste, and 2.9e-06 without."}}, "rev-vdW-DF2, if every adsorbate crowds every other": {"50 to 650 °C": "unlimited growth"}}, "one_simulated_cycle": {"about": "Cycle 3 of rev-vdW-DF2's simulation at 50 °C, on each nm². Only the largest amounts are given.", "doses": [{"dose": "Cu(dmap)2", "gases_given_off_less_taken_up": {"CH3N(CH3)CH2C(CH3)O(g)": 2600, "Cu(dmap)2(g)": -1600, "H2(g)": 1100, "Hdmap(g)": 490}, "left_after_its_purge": {"dmap*": 2.0, "H*": 0.87}}, {"dose": "H2", "gases_given_off_less_taken_up": {"H2(g)": 0.36, "CH3N(CH3)CH2C(CH3)O(g)": 0.24}, "left_after_its_purge": {"dmap*": 1.8, "H*": 0.38}}]}, "simulated_window_up_to_400_°C": {"rev-vdW-DF2": "none", "r²SCAN+rVV10": "none", "optB88-vdW": "none", "RPBE": "none", "agreement": "No functional has one.", "rev-vdW-DF2, if every adsorbate crowds every other": "none"}}